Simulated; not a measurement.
{"formula": "Cs2GaH3P4O14", "space_group": "P2_1/c", "property": "elastic stiffness", "method": {"name": "r²SCAN, from the stresses under strains of about 1% with the atoms relaxed, at 0 K", "program": "dft", "known_error": "In our tests of r²SCAN on semiconductors and insulators without moments, the bulk modulus was typically 6% from the measured one (167 crystals), and the shear modulus 4%, mostly too high (57)."}, "notes": ["The constants are the independent ones, in Voigt's notation, with x along a and y in the plane of a and b.", "The first three moduli are a polycrystal's, as Hill's means of Reuss's and Voigt's bounds, and they give the sound speeds and the Debye temperature. The hydrostatic bulk modulus is a single crystal's, in the limit of zero pressure. The minimum conductivity is Cahill's estimate of what vibrations alone would carry in the same solid fully disordered, at high temperature, and isn't the crystal's.", "An elastically stable crystal can still have unstable vibrations.", "The remaining notes are on the crystal's structure and ground state.", "The gap in r²SCAN is typically 20 to 30% too narrow, by our tests."], "structure": {"cell": {"a": 5.089, "b": 7.976, "c": 17.003, "beta": 100.11}, "sites": [["Cs", "4e", 0.0214, 0.0936, 0.6356], ["Ga", "2a", 0, 0, 0], ["H", "2d", 0.5, 0, 0.5], ["H", "4e", 0.3443, 0.6869, 0.2321], ["P", "4e", 0.3364, 0.5671, 0.6746], ["P", "4e", 0.4683, 0.2241, 0.958], ["O", "4e", 0.1254, 0.0213, 0.1159], ["O", "4e", 0.2085, 0.7273, 0.7064], ["O", "4e", 0.2, 0.2055, 0.9841], ["O", "4e", 0.3032, 0.6409, 0.4864], ["O", "4e", 0.4382, 0.1395, 0.8714], ["O", "4e", 0.4726, 0.0374, 0.2424], ["O", "4e", 0.474, 0.5899, 0.0545]], "relaxed_in": "r²SCAN", "starting_structure": "a measured one from the Crystallography Open Database"}, "values": {"bulk_modulus_GPa": 30.1, "shear_modulus_GPa": 17.2, "young_modulus_GPa": 43.4, "poisson_ratio": 0.26, "elastically_stable": true, "elastic_constants_GPa": {"C11": 69.5, "C12": 16.1, "C13": 15.2, "C22": 61.6, "C23": 25.4, "C33": 38.2, "C44": 20.6, "C55": 21.0, "C66": 12.9, "C15": -0.8, "C25": 8.4, "C35": 5.4, "C46": 2.5}, "density_g_per_cm3": 3.36, "hydrostatic_bulk_modulus_GPa": 28.8, "bulk_modulus_bounds_GPa": [28.8, 31.4], "shear_modulus_bounds_GPa": [16.0, 18.4], "universal_anisotropy_index": 0.83, "bulk_over_shear_modulus": 1.75, "young_moduli_along_x_y_z_GPa": [62.0, 42.9, 26.3], "linear_compressibilities_along_x_y_z_per_TPa": [8.47, 7.16, 19.1], "longitudinal_sound_speed_km_per_s": 3.98, "transverse_sound_speed_km_per_s": 2.27, "mean_sound_speed_km_per_s": 2.52, "debye_temperature_K": 310, "minimum_lattice_thermal_conductivity_W_per_m_K": 0.81}, "ground_state": {"method": "r²SCAN", "program": "dft", "energy_above_hull_meV_per_atom": 0, "magnetic_order": "none"}, "run_times": {"this_property": ["r²SCAN relaxation in a fixed cell for the elastic constants, 9 runs (48 atoms, 30 k-points): from 56 s to 2.6 min (both of those: 7 steps) on 16 vCPUs (Intel Xeon), summing to 14 min."]}}